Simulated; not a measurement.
{"formula": "WCr2Ga", "space_group": "P4/mmm", "property": "Bader charges", "method": {"name": "r²SCAN, with Bader's analysis of the density", "program": "our DFT code", "known_error": "In our tests on over 100 crystals, our DFT code's and VASP's mean charges of an element differed by 0.01 e in the median, and by about 0.3 e at most, in perchlorates, where our DFT code's match a calculation with all the electrons."}, "notes": ["A Bader charge is not an oxidation state: in a salt it's usually smaller, and in an alloy it also counts how the atoms share the space.", "Our own script averages the atoms' charges, and gives any maximum of the density on a bond between two like atoms of a non-metal or metalloid to those atoms.", "Electrons between the atoms, as in an electride, count as an atom's unless the density has a maximum there.", "The values leave out spin–orbit coupling.", "The remaining notes are on the crystal's structure and ground state.", "r²SCAN puts the magnetic metals Cr, Fe and Co too low in energy beside many of their compounds, so one that has been made can seem unstable, most of all where that element is among its competing phases.", "The magnetic orders were compared without spin–orbit coupling, which is strong on W, and can change which is lowest.", "r²SCAN can give a metal moments that are too large, or that the real one lacks, and can choose the wrong order."], "caution": "The crystal's structure or ground state is in some doubt; see the notes after the results.", "structure": {"cell": {"a": 3.072, "c": 5.823}, "sites": [["W", "1a", 0, 0, 0], ["Cr", "2h", 0.5, 0.5, 0.2459], ["Ga", "1b", 0, 0, 0.5]], "relaxed_in": "r²SCAN", "starting_structure": "a calculated one from the Alexandria database"}, "values": {"mean_charges_e": {"W": -0.31, "Cr": 0.35, "Ga": -0.39}, "mean_basin_volumes_Å3": {"W": 17.1, "Cr": 11.4, "Ga": 15.0}}, "ground_state": {"method": "r²SCAN", "program": "our DFT code", "energy_above_hull_meV_per_atom": 121, "magnetic_order": "ferrimagnetic"}, "notes_on_the_results": {"notes": ["The remaining notes are on the crystal's structure and ground state.", "Another structure of this formula, one built by analogy in space group Fm-3m, lies 14 meV per atom below the crystal."]}, "run_times": {"this_property": ["Our DFT code, r²SCAN single point with Bader charges (4 atoms, 3,600 k-points, spin-polarised): 66 s on 4 vCPUs (Intel Xeon)."]}}